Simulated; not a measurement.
{"formula": "EuCuScSe2S", "space_group": "Cmcm", "property": "relaxed structure and formation energy", "method": {"name": "r²SCAN", "program": "dft", "known_error": "On compounds other than oxides and halides in our tests, it missed measured formation enthalpies by 0.06 eV per atom and volumes by 1.6% on average. Its competing phases and elements may have used any of our builds. Put on one zero, their energies agreed within 0.13 meV per atom in nine of ten, but about one magnetic run in fifty ended in another state."}, "notes": ["A learned potential took the relaxation's first steps, and DFT finished it. No distortion of lower symmetry was looked for, except any that an order of spins or orbitals brings, so the crystal may be unstable against one.", "The hull is built from a list of measured and predicted phases of these elements, in the same method. Most of those were relaxed by a learned potential and then loosely by DFT, which in a few left the potential's cell as it was.", "In our tests the cohesive energies of 22 transition metals missed by 0.4 eV per atom on average, and a compound carries its elements' errors in proportion.", "Our list of phases has no other structure of this formula, so none was compared.", "r²SCAN can make the volume of a compound of divalent Eu 5% too small.", "r²SCAN can choose the wrong magnetic order, or give one to a crystal that really has none."], "caution": "Some of these results are doubtful; see the notes after them.", "values": {"formation_energy_eV_per_atom": -1.746, "energy_above_hull_meV_per_atom": 0, "cohesive_energy_eV_per_atom": 4.76, "band_gap_eV": 0.07, "gap_is_direct": false, "least_direct_gap_eV": 0.17, "density_g_per_cm3": 5.92, "volume_Å3_per_atom": 21.04, "magnetic_order": "ferromagnetic", "kind_of_order_is_decided_in_this_method": false, "net_moment_μB_per_formula_unit": 7.0, "dimensions_of_bonding": 3, "is_polar": false, "nearest_neighbours_Å": {"Cu–S": 2.32, "Cu–Se": 2.42, "Sc–S": 2.64, "Eu–S": 2.95}, "neighbours": {"Eu": "2 S at 2.95 Å and 6 Se (4 at 3.15 and 2 at 3.31 Å)", "Cu": "2 S at 2.32 Å, 2 Se at 2.42 Å and 4 Sc at 3.16 Å [CuS₂Se₂ tetrahedron, angles 103 to 115°]", "Sc": "2 S at 2.64 Å, 4 Se at 2.73 Å and 4 Cu at 3.16 Å [ScS₂Se₄ octahedron]", "Se": "1 Cu at 2.42 Å, 2 Sc at 2.73 Å and 3 Eu (2 at 3.15 and 1 at 3.31 Å)", "S": "2 Cu at 2.32 Å (115° apart), 2 Sc at 2.64 Å and 2 Eu at 2.95 Å"}, "shortest_distances_of_other_pairs_Å": {"Eu–Cu": 3.45, "Eu–Eu": 3.91, "Cu–Cu": 3.91, "Sc–Sc": 3.91}, "lowest_mixture_of_other_formulas": [{"formula": "Eu2CuSe3", "space_group": "Pnma", "share_of_atoms": 0.333, "formation_energy_eV_per_atom": -1.676, "structure_is_by_analogy": true}, {"formula": "EuSc2Se4", "space_group": "Pnma", "share_of_atoms": 0.292, "formation_energy_eV_per_atom": -2.096, "structure_is_from": "the Materials Project"}, {"formula": "CuScS2", "space_group": "P3m1", "share_of_atoms": 0.222, "formation_energy_eV_per_atom": -1.493, "structure_is_from": "the Materials Project"}, {"formula": "EuSc2S4", "space_group": "Pnma", "share_of_atoms": 0.097, "formation_energy_eV_per_atom": -2.314, "structure_is_by_analogy": true}, {"formula": "Cu", "share_of_atoms": 0.056}], "energy_above_that_mixture_meV_per_atom": -19}, "structure": {"cell": {"a": 3.912, "b": 13.081, "c": 9.868}, "sites": [["Eu", "4c", 0, 0.2599, 0.25], ["Cu", "4c", 0, 0.5238, 0.25], ["Sc", "4a", 0, 0, 0], ["Se", "8f", 0, 0.3609, 0.558], ["S", "4c", 0, 0.9286, 0.25]], "relaxed_in": "r²SCAN", "before_relaxation": {"source": "a calculated one from the Open Quantum Materials Database", "space_group": "Cmcm", "cell": {"a": 3.895, "b": 13.02, "c": 9.869}, "sites": [["Eu", "4c", 0, 0.2599, 0.25], ["Cu", "4c", 0, 0.5258, 0.25], ["Sc", "4a", 0, 0, 0], ["Se", "8f", 0, 0.3584, 0.5565], ["S", "4c", 0, 0.9272, 0.25]]}}, "notes_on_the_results": {"notes": ["Through its 6 Se and 2 S, Eu shares faces with 2 Eu, edges with 4 Eu, 3 Cu and 6 Sc, and corners with 4 Cu and 4 Sc. Through its 2 Se and 2 S, Cu shares edges with 3 Eu and 4 Sc, and corners with 4 Eu and 2 Cu (Cu–S–Cu 115°). Through its 4 Se and 2 S, Sc shares edges with 6 Eu, 4 Cu and 2 Sc, and corners with 4 Eu and 2 Sc (Sc–S–Sc 139°).", "The formation energy is relative to distorted bcc Eu (antiferromagnetic in r²SCAN), fcc Cu, hcp Sc (ferromagnetic in r²SCAN, unlike the real metal; the moments lower that metal by about 40 meV per Sc atom), trigonal Se and orthorhombic S₈.", "The magnetic order is undecided, since the lowest states are too close to rank with confidence.", "The band gap runs from the top of the valence bands at a point near k = (0.3, 0, 0.33) in the majority spin to the bottom of the conduction bands at the zone-boundary point k = (0, 1, 0) in the other. The least direct gap within one spin lies at the zone-boundary point k = (0, 1, 0). r²SCAN puts europium's filled 4f states too high, so the real gap may be much wider than r²SCAN's. Here k is in the reciprocal axes of the conventional cell."]}, "run_times": {"relaxation_and_ground_state": ["The learned potential PET-OMat, first guess at the structure, which DFT may not use (12 atoms): 9 s on 4 vCPUs (AMD EPYC).", "r²SCAN single point, 4 runs (12 atoms, spin-polarised): from 21 s (48 k-points) to 39 s (144 k-points, light settings) on 4 vCPUs (Intel Xeon), summing to 2.0 min.", "r²SCAN single point, 9 runs (spin-polarised): from 15 s (12 atoms, 432 k-points) to 2.4 min (24 atoms, 216 k-points) on 16 vCPUs, summing to 7.6 min.", "r²SCAN relaxation (12 atoms, 160 k-points, spin-polarised, 6 steps): 23 s on 16 vCPUs (AMD EPYC).", "r²SCAN single point with band energies, 2 runs (12 atoms, 432 k-points, spin-polarised): 18 s (bands at 26 k-points) and 81 s (bands at 169 k-points) on 16 vCPUs.", "Together these used 2.7 vCPU-hours."]}}